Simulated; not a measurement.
{"series": "the passivants of one O vacancy (at O106, a vacancy of O) in a stack of Al₂O₃ on cation-terminated In₀.₅Ga₀.₅As(001), by the passivant", "what_changes": "the passivant", "about": "These values are gathered from the members' own records, and the series may have further members that aren't given here. A pair of members is compared in the methods that have both. The methods disagree on it if two put it in opposite orders, each by more than any stated margin, and it's otherwise too close to tell if one is within that margin. Signs are counted likewise. A percentage is null where the mean size is within the margin. Agreement between methods doesn't show that they're right.", "quantities": [{"quantity": "the binding energy against the free atoms or radicals, in eV, with the Fermi level at mid-gap in In₀.₅Ga₀.₅As", "methods_and_checks": ["Plane-wave PAW DFT, with waves that fade out about a cutoff of 510 eV and end at 561, the one k-point (¼, ¼, ¼) and 0.01 eV of Gaussian smearing. The meta-GGA r²SCAN and the screened hybrid HSE06 each relaxed all the atoms, at a fixed lattice. The learned potential PET-MAD proposed the forms. Each defect is in its lowest held charge, and a group such as OH is whole unless a note says otherwise. A layer's band edges are calculated apart, in the same functional on a k-mesh, and lined up by the potential at its inner atoms. They are the bulk material's, and lack a thin layer's confinement, though a monolayer's are those of the lone sheet. A crystal's have r²SCAN's shift from spin–orbit coupling, which nothing else has, and a glass's lie in the tails of its bands. Against 10 measured activation energies of H₂'s reaction with dangling bonds and of the H's loss, with zero-point terms, HSE06 was 0.35 eV off on average (16% of their size). That missed our marks, but beat predicting no change between like cases. The others' mean misses were: HISS 0.36 eV (17%), r²SCAN 0.39 eV (18%). At the Si and Ge of a channel, its barriers counted from H₂ in the gas were on average 0.33 eV too low (21%), and its energies to free an H atom 0.48 eV too high (18%). Some of the measured barriers count from H₂ dissolved in the oxide, which could move that first error by 0.1 eV (6%) either way. Those are all in Si, SiGe, SiC or SiO₂, and no other material's, passivant's or step's energy was checked. r²SCAN's anharmonic X–H stretches were on average 2.6% from 12 measured ones, some of them on free surfaces. That failed our check, as it did no better between like cases than predicting no change. Against 10 measured levels of dangling bonds at Si and SiC under SiO₂, HSE06 was 0.58 eV off on average (28% of the gap). That failed our check, as it did no better between like cases than predicting no change. On Si its +1/0 levels were on average 0.31 eV too low (28%), and its 0/−1 levels 0.13 eV too high (12%). On SiC those of a C adatom over a second-layer C, which may not be the measured centre, were 2.01 eV too high (62%). Against 46 measured levels of main-group defects in bulk crystals, placed in the middle of such stacks' channels, HSE06 gave a value for 43, and was 0.13 eV off on average (7% of the gap). That missed our marks, but beat predicting no change between like cases. Against 24 measured levels of transition metals placed likewise, HSE06 was 0.18 eV off on average (13% of the gap). That passed our check. Against 9 measured levels in insulators, which are less surely assigned, HSE06 gave a value for 7, and was 0.54 eV off on average (8% of the insulator's calculated gap), mostly too low. That missed our marks, but beat predicting no change between like cases. Against 36 measured valence offsets at insulators, HSE06 was 0.73 eV off on average (36% of their size), mostly too low. That missed our marks, but beat predicting no change between like cases. HSE06's isotropic hyperfine couplings were a median of 22% from 9 measured ones. That missed our marks, but beat predicting no change between like cases. For Al₂O₃ on cation-terminated In₀.₅Ga₀.₅As(001), the HSE06 barrier for holes from In₀.₅Ga₀.₅As into amorphous Al₂O₃, as a mean over its interfaces, is 0.50 eV (19%) under one laboratory's measurement. For Al₂O₃ on cation-terminated In₀.₅Ga₀.₅As(001), the HSE06 barrier for electrons from the valence edge of In₀.₅Ga₀.₅As into amorphous Al₂O₃, as a mean over its interfaces, is 0.08 eV (2%) under the median of 2 laboratories' measurements. On Al₂O₃ on cation-terminated In₀.₅Ga₀.₅As(001): The disorder of so small a cell leaves a built-in field of about 0.5 V/nm in the film, in HSE06, which shifts its levels with depth."], "members": [{"member": "2 F", "note": "With the passivant: In r²SCAN charge 0 lies 0.47 eV lower, by its relaxation alone, once the defect has moved to a site nearby, which isn't counted here.", "HSE06": 8.98, "HISS": 9.27, "r²SCAN": 9.59}, {"member": "2 H", "note": "At mid-gap HSE06 has the charge 0 when bare, and +2 with the passivant. In HSE06's charge +4 the passivant has left the vacancy's neighbours, and bonds only to O116 and O115. That charge's energies and levels are those of the open vacancy with the passivant beside it. In HSE06's charge +3 the passivant has left the vacancy's neighbours, and bonds only to O116 and O115. That charge's energies and levels are those of the open vacancy with the passivant beside it.", "HSE06": 4.51, "HISS": 4.62, "r²SCAN": 4.41}, {"member": "Cl", "note": "At mid-gap HSE06 has the charge 0 when bare, and +1 with the passivant. With the passivant: In HSE06 these atoms have left their sites in the clean stack, by up to 3.0 Å: in charge +1, O116; in charge 0 and −1, Cl263. The energies and levels of such a charge include that rearrangement.", "HSE06": 2.57, "HISS": 2.73, "r²SCAN": 2.69}, {"member": "F", "note": "At mid-gap HSE06 has the charge 0 when bare, and +1 with the passivant. With the passivant: In HSE06 these atoms have left their sites in the clean stack, by up to 1.7 Å: in charge +1 and 0, O116; in charge −1, F263. The energies and levels of such a charge include that rearrangement. With the passivant: In charge +1 the atoms ended in different forms in HSE06 and r²SCAN, so part of their difference is one of structure. ", "HSE06": 4.59, "HISS": 4.79, "r²SCAN": 4.8}, {"member": "H", "note": "At mid-gap HSE06 has the charge 0 when bare, and +1 with the passivant. In HSE06's charge +3 the passivant has left the vacancy's neighbours, and bonds only to O235. That charge's energies and levels are those of the open vacancy with the passivant beside it. In HSE06's charge +1 the passivant has left the vacancy's neighbours, and bonds only to O235. That charge's energies and levels are those of the open vacancy with the passivant beside it. In HSE06's charge 0 the passivant has left the vacancy's neighbours, and bonds only to O116. That charge's energies and levels are those of the open vacancy with the passivant beside it. In HSE06's charge −1 the passivant has left the vacancy's neighbours, and bonds only to O116. That charge's energies and levels are those of the open vacancy with the passivant beside it. With the passivant: In HSE06's charge +3 the stack has rebonded well beyond the defect, and an atom over 5 Å away has moved by over 1 Å. Its energy and levels include that rearrangement.", "HSE06": 2.44, "HISS": 2.46, "r²SCAN": 2.36}, {"member": "N", "note": "At mid-gap HSE06 has the charge 0 when bare, and +1 with the passivant. With the passivant: In HSE06 these atoms have left their sites in the clean stack, by up to 1.6 Å: in charge +1, N263; in charge 0 and −1, O116. The energies and levels of such a charge include that rearrangement. ", "HSE06": 3.99, "HISS": 3.79, "r²SCAN": 4.02}, {"member": "NH", "HSE06": 4.14, "HISS": 4.23, "r²SCAN": 4.26}, {"member": "S", "note": "With the passivant: In HSE06 these atoms have left their sites in the clean stack, by up to 1.6 Å: in charge 0, O116. The energies and levels of such a charge include that rearrangement.", "HSE06": 3.45, "HISS": 3.58, "r²SCAN": 3.63}], "agreement": {"margin": 0.05, "all methods": {"on_each_member's_sign": {"agree": 8, "disagree": 0}, "on_each_pair's_order": {"agree": 28, "disagree": 0}}, "HISS against HSE06": {"on_each_member's_sign": {"agree": 8, "disagree": 0}, "on_each_pair's_order": {"agree": 28, "disagree": 0}, "mean_difference": 0.1, "mean_absolute_difference_as_percent_of_the_mean_size": 3.5, "mean_absolute_difference_in_changes_between_members_as_percent_of_their_mean_size": 7.7}, "r²SCAN against HSE06": {"on_each_member's_sign": {"agree": 8, "disagree": 0}, "on_each_pair's_order": {"agree": 28, "disagree": 0}, "mean_difference": 0.136, "mean_absolute_difference_as_percent_of_the_mean_size": 4.2, "mean_absolute_difference_in_changes_between_members_as_percent_of_their_mean_size": 11.6}}}, {"quantity": "the energy that passivation takes up, in eV, with atoms exchanged with their elements and the Fermi level at mid-gap in In₀.₅Ga₀.₅As"}, {"quantity": "the level +2/+1 with the passivant, in eV over the valence edge of In₀.₅Ga₀.₅As", "methods_and_checks": ["Plane-wave PAW DFT, with waves that fade out about a cutoff of 510 eV and end at 561, the one k-point (¼, ¼, ¼) and 0.01 eV of Gaussian smearing. The meta-GGA r²SCAN and the screened hybrid HSE06 each relaxed all the atoms, at a fixed lattice. The learned potential PET-MAD proposed the forms. Each defect is in its lowest held charge, and a group such as OH is whole unless a note says otherwise. A layer's band edges are calculated apart, in the same functional on a k-mesh, and lined up by the potential at its inner atoms. They are the bulk material's, and lack a thin layer's confinement, though a monolayer's are those of the lone sheet. A crystal's have r²SCAN's shift from spin–orbit coupling, which nothing else has, and a glass's lie in the tails of its bands. Against 10 measured activation energies of H₂'s reaction with dangling bonds and of the H's loss, with zero-point terms, HSE06 was 0.35 eV off on average (16% of their size). That missed our marks, but beat predicting no change between like cases. The others' mean misses were: HISS 0.36 eV (17%), r²SCAN 0.39 eV (18%). At the Si and Ge of a channel, its barriers counted from H₂ in the gas were on average 0.33 eV too low (21%), and its energies to free an H atom 0.48 eV too high (18%). Some of the measured barriers count from H₂ dissolved in the oxide, which could move that first error by 0.1 eV (6%) either way. Those are all in Si, SiGe, SiC or SiO₂, and no other material's, passivant's or step's energy was checked. r²SCAN's anharmonic X–H stretches were on average 2.6% from 12 measured ones, some of them on free surfaces. That failed our check, as it did no better between like cases than predicting no change. Against 10 measured levels of dangling bonds at Si and SiC under SiO₂, HSE06 was 0.58 eV off on average (28% of the gap). That failed our check, as it did no better between like cases than predicting no change. On Si its +1/0 levels were on average 0.31 eV too low (28%), and its 0/−1 levels 0.13 eV too high (12%). On SiC those of a C adatom over a second-layer C, which may not be the measured centre, were 2.01 eV too high (62%). Against 46 measured levels of main-group defects in bulk crystals, placed in the middle of such stacks' channels, HSE06 gave a value for 43, and was 0.13 eV off on average (7% of the gap). That missed our marks, but beat predicting no change between like cases. Against 24 measured levels of transition metals placed likewise, HSE06 was 0.18 eV off on average (13% of the gap). That passed our check. Against 9 measured levels in insulators, which are less surely assigned, HSE06 gave a value for 7, and was 0.54 eV off on average (8% of the insulator's calculated gap), mostly too low. That missed our marks, but beat predicting no change between like cases. Against 36 measured valence offsets at insulators, HSE06 was 0.73 eV off on average (36% of their size), mostly too low. That missed our marks, but beat predicting no change between like cases. HSE06's isotropic hyperfine couplings were a median of 22% from 9 measured ones. That missed our marks, but beat predicting no change between like cases. For Al₂O₃ on cation-terminated In₀.₅Ga₀.₅As(001), the HSE06 barrier for holes from In₀.₅Ga₀.₅As into amorphous Al₂O₃, as a mean over its interfaces, is 0.50 eV (19%) under one laboratory's measurement. For Al₂O₃ on cation-terminated In₀.₅Ga₀.₅As(001), the HSE06 barrier for electrons from the valence edge of In₀.₅Ga₀.₅As into amorphous Al₂O₃, as a mean over its interfaces, is 0.08 eV (2%) under the median of 2 laboratories' measurements. On Al₂O₃ on cation-terminated In₀.₅Ga₀.₅As(001): The disorder of so small a cell leaves a built-in field of about 0.5 V/nm in the film, in HSE06, which shifts its levels with depth."], "members": [{"member": "2 H", "note": "In HSE06 these two charges are never the lowest together. In HSE06's charge +4 the passivant has left the vacancy's neighbours, and bonds only to O116 and O115. That charge's energies and levels are those of the open vacancy with the passivant beside it. In HSE06's charge +3 the passivant has left the vacancy's neighbours, and bonds only to O116 and O115. That charge's energies and levels are those of the open vacancy with the passivant beside it.", "HISS": 1.16, "TASK": 0.6, "r²SCAN": 0.54}, {"member": "2 N in place of 2 O beside it", "note": "In HSE06 these two charges are never the lowest together. With the passivant: In charge −1 the atoms ended in different forms in HSE06 and r²SCAN, so part of their difference is one of structure.", "HISS": -0.36, "TASK": -0.88}]}, {"quantity": "the level +2/0 with the passivant, in eV over the valence edge of In₀.₅Ga₀.₅As", "methods_and_checks": ["Plane-wave PAW DFT, with waves that fade out about a cutoff of 510 eV and end at 561, the one k-point (¼, ¼, ¼) and 0.01 eV of Gaussian smearing. The meta-GGA r²SCAN and the screened hybrid HSE06 each relaxed all the atoms, at a fixed lattice. The learned potential PET-MAD proposed the forms. Each defect is in its lowest held charge, and a group such as OH is whole unless a note says otherwise. A layer's band edges are calculated apart, in the same functional on a k-mesh, and lined up by the potential at its inner atoms. They are the bulk material's, and lack a thin layer's confinement, though a monolayer's are those of the lone sheet. A crystal's have r²SCAN's shift from spin–orbit coupling, which nothing else has, and a glass's lie in the tails of its bands. Against 10 measured activation energies of H₂'s reaction with dangling bonds and of the H's loss, with zero-point terms, HSE06 was 0.35 eV off on average (16% of their size). That missed our marks, but beat predicting no change between like cases. The others' mean misses were: HISS 0.36 eV (17%), r²SCAN 0.39 eV (18%). At the Si and Ge of a channel, its barriers counted from H₂ in the gas were on average 0.33 eV too low (21%), and its energies to free an H atom 0.48 eV too high (18%). Some of the measured barriers count from H₂ dissolved in the oxide, which could move that first error by 0.1 eV (6%) either way. Those are all in Si, SiGe, SiC or SiO₂, and no other material's, passivant's or step's energy was checked. r²SCAN's anharmonic X–H stretches were on average 2.6% from 12 measured ones, some of them on free surfaces. That failed our check, as it did no better between like cases than predicting no change. Against 10 measured levels of dangling bonds at Si and SiC under SiO₂, HSE06 was 0.58 eV off on average (28% of the gap). That failed our check, as it did no better between like cases than predicting no change. On Si its +1/0 levels were on average 0.31 eV too low (28%), and its 0/−1 levels 0.13 eV too high (12%). On SiC those of a C adatom over a second-layer C, which may not be the measured centre, were 2.01 eV too high (62%). Against 46 measured levels of main-group defects in bulk crystals, placed in the middle of such stacks' channels, HSE06 gave a value for 43, and was 0.13 eV off on average (7% of the gap). That missed our marks, but beat predicting no change between like cases. Against 24 measured levels of transition metals placed likewise, HSE06 was 0.18 eV off on average (13% of the gap). That passed our check. Against 9 measured levels in insulators, which are less surely assigned, HSE06 gave a value for 7, and was 0.54 eV off on average (8% of the insulator's calculated gap), mostly too low. That missed our marks, but beat predicting no change between like cases. Against 36 measured valence offsets at insulators, HSE06 was 0.73 eV off on average (36% of their size), mostly too low. That missed our marks, but beat predicting no change between like cases. HSE06's isotropic hyperfine couplings were a median of 22% from 9 measured ones. That missed our marks, but beat predicting no change between like cases. For Al₂O₃ on cation-terminated In₀.₅Ga₀.₅As(001), the HSE06 barrier for holes from In₀.₅Ga₀.₅As into amorphous Al₂O₃, as a mean over its interfaces, is 0.50 eV (19%) under one laboratory's measurement. For Al₂O₃ on cation-terminated In₀.₅Ga₀.₅As(001), the HSE06 barrier for electrons from the valence edge of In₀.₅Ga₀.₅As into amorphous Al₂O₃, as a mean over its interfaces, is 0.08 eV (2%) under the median of 2 laboratories' measurements. On Al₂O₃ on cation-terminated In₀.₅Ga₀.₅As(001): The disorder of so small a cell leaves a built-in field of about 0.5 V/nm in the film, in HSE06, which shifts its levels with depth."], "members": [{"member": "2 H", "note": "In HSE06's charge +4 the passivant has left the vacancy's neighbours, and bonds only to O116 and O115. That charge's energies and levels are those of the open vacancy with the passivant beside it. In HSE06's charge +3 the passivant has left the vacancy's neighbours, and bonds only to O116 and O115. That charge's energies and levels are those of the open vacancy with the passivant beside it.", "HSE06": 0.46, "HISS": 0.62, "TASK": 0.21, "r²SCAN": 0.18}, {"member": "2 N in place of 2 O beside it", "note": "With the passivant: In charge −1 the atoms ended in different forms in HSE06 and r²SCAN, so part of their difference is one of structure.", "HSE06": -0.62, "HISS": -0.42, "TASK": -0.86}], "agreement": {"margin": 0.05, "HISS against HSE06": {"on_each_member's_sign": {"agree": 2, "disagree": 0}, "on_each_pair's_order": {"agree": 1, "disagree": 0}, "mean_difference": 0.18, "mean_absolute_difference_as_percent_of_the_mean_size": 33.3, "mean_absolute_difference_in_changes_between_members_as_percent_of_their_mean_size": 3.7}, "TASK against HSE06": {"on_each_member's_sign": {"agree": 2, "disagree": 0}, "on_each_pair's_order": {"agree": 1, "disagree": 0}, "mean_difference": -0.245, "mean_absolute_difference_as_percent_of_the_mean_size": 45.4, "mean_absolute_difference_in_changes_between_members_as_percent_of_their_mean_size": 0.9}}}, {"quantity": "the level +1/0 with the passivant, in eV over the valence edge of In₀.₅Ga₀.₅As", "methods_and_checks": ["Plane-wave PAW DFT, with waves that fade out about a cutoff of 510 eV and end at 561, the one k-point (¼, ¼, ¼) and 0.01 eV of Gaussian smearing. The meta-GGA r²SCAN and the screened hybrid HSE06 each relaxed all the atoms, at a fixed lattice. The learned potential PET-MAD proposed the forms. Each defect is in its lowest held charge, and a group such as OH is whole unless a note says otherwise. A layer's band edges are calculated apart, in the same functional on a k-mesh, and lined up by the potential at its inner atoms. They are the bulk material's, and lack a thin layer's confinement, though a monolayer's are those of the lone sheet. A crystal's have r²SCAN's shift from spin–orbit coupling, which nothing else has, and a glass's lie in the tails of its bands. Against 10 measured activation energies of H₂'s reaction with dangling bonds and of the H's loss, with zero-point terms, HSE06 was 0.35 eV off on average (16% of their size). That missed our marks, but beat predicting no change between like cases. The others' mean misses were: HISS 0.36 eV (17%), r²SCAN 0.39 eV (18%). At the Si and Ge of a channel, its barriers counted from H₂ in the gas were on average 0.33 eV too low (21%), and its energies to free an H atom 0.48 eV too high (18%). Some of the measured barriers count from H₂ dissolved in the oxide, which could move that first error by 0.1 eV (6%) either way. Those are all in Si, SiGe, SiC or SiO₂, and no other material's, passivant's or step's energy was checked. r²SCAN's anharmonic X–H stretches were on average 2.6% from 12 measured ones, some of them on free surfaces. That failed our check, as it did no better between like cases than predicting no change. Against 10 measured levels of dangling bonds at Si and SiC under SiO₂, HSE06 was 0.58 eV off on average (28% of the gap). That failed our check, as it did no better between like cases than predicting no change. On Si its +1/0 levels were on average 0.31 eV too low (28%), and its 0/−1 levels 0.13 eV too high (12%). On SiC those of a C adatom over a second-layer C, which may not be the measured centre, were 2.01 eV too high (62%). Against 46 measured levels of main-group defects in bulk crystals, placed in the middle of such stacks' channels, HSE06 gave a value for 43, and was 0.13 eV off on average (7% of the gap). That missed our marks, but beat predicting no change between like cases. Against 24 measured levels of transition metals placed likewise, HSE06 was 0.18 eV off on average (13% of the gap). That passed our check. Against 9 measured levels in insulators, which are less surely assigned, HSE06 gave a value for 7, and was 0.54 eV off on average (8% of the insulator's calculated gap), mostly too low. That missed our marks, but beat predicting no change between like cases. Against 36 measured valence offsets at insulators, HSE06 was 0.73 eV off on average (36% of their size), mostly too low. That missed our marks, but beat predicting no change between like cases. HSE06's isotropic hyperfine couplings were a median of 22% from 9 measured ones. That missed our marks, but beat predicting no change between like cases. For Al₂O₃ on cation-terminated In₀.₅Ga₀.₅As(001), the HSE06 barrier for holes from In₀.₅Ga₀.₅As into amorphous Al₂O₃, as a mean over its interfaces, is 0.50 eV (19%) under one laboratory's measurement. For Al₂O₃ on cation-terminated In₀.₅Ga₀.₅As(001), the HSE06 barrier for electrons from the valence edge of In₀.₅Ga₀.₅As into amorphous Al₂O₃, as a mean over its interfaces, is 0.08 eV (2%) under the median of 2 laboratories' measurements. On Al₂O₃ on cation-terminated In₀.₅Ga₀.₅As(001): The disorder of so small a cell leaves a built-in field of about 0.5 V/nm in the film, in HSE06, which shifts its levels with depth."], "members": [{"member": "2 H", "note": "In HSE06 these two charges are never the lowest together. In HSE06's charge +4 the passivant has left the vacancy's neighbours, and bonds only to O116 and O115. That charge's energies and levels are those of the open vacancy with the passivant beside it. In HSE06's charge +3 the passivant has left the vacancy's neighbours, and bonds only to O116 and O115. That charge's energies and levels are those of the open vacancy with the passivant beside it.", "HSE06": 0.03, "HISS": 0.07, "TASK": -0.18, "r²SCAN": -0.18}, {"member": "2 N in place of 2 O beside it", "note": "In HSE06 these two charges are never the lowest together. With the passivant: In charge −1 the atoms ended in different forms in HSE06 and r²SCAN, so part of their difference is one of structure.", "HSE06": -0.66, "HISS": -0.48, "TASK": -0.84, "r²SCAN": -0.78}, {"member": "Cl", "note": "In HSE06 these two charges are never the lowest together. With the passivant: In HSE06 these atoms have left their sites in the clean stack, by up to 3.0 Å: in charge +1, O116; in charge 0 and −1, Cl263. The energies and levels of such a charge include that rearrangement.", "HISS": 1.58, "TASK": 0.7, "r²SCAN": 0.78}, {"member": "F", "note": "In HSE06 these two charges are never the lowest together. With the passivant: In HSE06 these atoms have left their sites in the clean stack, by up to 1.7 Å: in charge +1 and 0, O116; in charge −1, F263. The energies and levels of such a charge include that rearrangement. With the passivant: In charge +1 the atoms ended in different forms in HSE06 and r²SCAN, so part of their difference is one of structure. "}, {"member": "H", "note": "In HSE06 these two charges are never the lowest together. In HSE06's charge +3 the passivant has left the vacancy's neighbours, and bonds only to O235. That charge's energies and levels are those of the open vacancy with the passivant beside it. In HSE06's charge +1 the passivant has left the vacancy's neighbours, and bonds only to O235. That charge's energies and levels are those of the open vacancy with the passivant beside it. In HSE06's charge 0 the passivant has left the vacancy's neighbours, and bonds only to O116. That charge's energies and levels are those of the open vacancy with the passivant beside it. In HSE06's charge −1 the passivant has left the vacancy's neighbours, and bonds only to O116. That charge's energies and levels are those of the open vacancy with the passivant beside it. With the passivant: In HSE06's charge +3 the stack has rebonded well beyond the defect, and an atom over 5 Å away has moved by over 1 Å. Its energy and levels include that rearrangement.", "HISS": 1.35, "TASK": 1.19, "r²SCAN": 1.01}, {"member": "N", "note": "In HSE06 these two charges are never the lowest together. With the passivant: In HSE06 these atoms have left their sites in the clean stack, by up to 1.6 Å: in charge +1, N263; in charge 0 and −1, O116. The energies and levels of such a charge include that rearrangement. "}]}, {"quantity": "the level 0/−1 with the passivant, in eV over the valence edge of In₀.₅Ga₀.₅As", "methods_and_checks": ["Plane-wave PAW DFT, with waves that fade out about a cutoff of 510 eV and end at 561, the one k-point (¼, ¼, ¼) and 0.01 eV of Gaussian smearing. The meta-GGA r²SCAN and the screened hybrid HSE06 each relaxed all the atoms, at a fixed lattice. The learned potential PET-MAD proposed the forms. Each defect is in its lowest held charge, and a group such as OH is whole unless a note says otherwise. A layer's band edges are calculated apart, in the same functional on a k-mesh, and lined up by the potential at its inner atoms. They are the bulk material's, and lack a thin layer's confinement, though a monolayer's are those of the lone sheet. A crystal's have r²SCAN's shift from spin–orbit coupling, which nothing else has, and a glass's lie in the tails of its bands. Against 10 measured activation energies of H₂'s reaction with dangling bonds and of the H's loss, with zero-point terms, HSE06 was 0.35 eV off on average (16% of their size). That missed our marks, but beat predicting no change between like cases. The others' mean misses were: HISS 0.36 eV (17%), r²SCAN 0.39 eV (18%). At the Si and Ge of a channel, its barriers counted from H₂ in the gas were on average 0.33 eV too low (21%), and its energies to free an H atom 0.48 eV too high (18%). Some of the measured barriers count from H₂ dissolved in the oxide, which could move that first error by 0.1 eV (6%) either way. Those are all in Si, SiGe, SiC or SiO₂, and no other material's, passivant's or step's energy was checked. r²SCAN's anharmonic X–H stretches were on average 2.6% from 12 measured ones, some of them on free surfaces. That failed our check, as it did no better between like cases than predicting no change. Against 10 measured levels of dangling bonds at Si and SiC under SiO₂, HSE06 was 0.58 eV off on average (28% of the gap). That failed our check, as it did no better between like cases than predicting no change. On Si its +1/0 levels were on average 0.31 eV too low (28%), and its 0/−1 levels 0.13 eV too high (12%). On SiC those of a C adatom over a second-layer C, which may not be the measured centre, were 2.01 eV too high (62%). Against 46 measured levels of main-group defects in bulk crystals, placed in the middle of such stacks' channels, HSE06 gave a value for 43, and was 0.13 eV off on average (7% of the gap). That missed our marks, but beat predicting no change between like cases. Against 24 measured levels of transition metals placed likewise, HSE06 was 0.18 eV off on average (13% of the gap). That passed our check. Against 9 measured levels in insulators, which are less surely assigned, HSE06 gave a value for 7, and was 0.54 eV off on average (8% of the insulator's calculated gap), mostly too low. That missed our marks, but beat predicting no change between like cases. Against 36 measured valence offsets at insulators, HSE06 was 0.73 eV off on average (36% of their size), mostly too low. That missed our marks, but beat predicting no change between like cases. HSE06's isotropic hyperfine couplings were a median of 22% from 9 measured ones. That missed our marks, but beat predicting no change between like cases. For Al₂O₃ on cation-terminated In₀.₅Ga₀.₅As(001), the HSE06 barrier for holes from In₀.₅Ga₀.₅As into amorphous Al₂O₃, as a mean over its interfaces, is 0.50 eV (19%) under one laboratory's measurement. For Al₂O₃ on cation-terminated In₀.₅Ga₀.₅As(001), the HSE06 barrier for electrons from the valence edge of In₀.₅Ga₀.₅As into amorphous Al₂O₃, as a mean over its interfaces, is 0.08 eV (2%) under the median of 2 laboratories' measurements. On Al₂O₃ on cation-terminated In₀.₅Ga₀.₅As(001): The disorder of so small a cell leaves a built-in field of about 0.5 V/nm in the film, in HSE06, which shifts its levels with depth."], "members": [{"member": "2 N in place of 2 O beside it", "note": "With the passivant: In charge −1 the atoms ended in different forms in HSE06 and r²SCAN, so part of their difference is one of structure.", "HSE06": 0.64, "HISS": 0.71, "TASK": 0.37, "r²SCAN": 0.34}, {"member": "Cl", "note": "In HSE06 these two charges are never the lowest together. With the passivant: In HSE06 these atoms have left their sites in the clean stack, by up to 3.0 Å: in charge +1, O116; in charge 0 and −1, Cl263. The energies and levels of such a charge include that rearrangement.", "HSE06": 0.1, "HISS": 0.2}, {"member": "F", "note": "In HSE06 these two charges are never the lowest together. With the passivant: In HSE06 these atoms have left their sites in the clean stack, by up to 1.7 Å: in charge +1 and 0, O116; in charge −1, F263. The energies and levels of such a charge include that rearrangement. With the passivant: In charge +1 the atoms ended in different forms in HSE06 and r²SCAN, so part of their difference is one of structure. ", "TASK": 0.6, "r²SCAN": 0.6}, {"member": "H", "note": "In HSE06 these two charges are never the lowest together. In HSE06's charge +3 the passivant has left the vacancy's neighbours, and bonds only to O235. That charge's energies and levels are those of the open vacancy with the passivant beside it. In HSE06's charge +1 the passivant has left the vacancy's neighbours, and bonds only to O235. That charge's energies and levels are those of the open vacancy with the passivant beside it. In HSE06's charge 0 the passivant has left the vacancy's neighbours, and bonds only to O116. That charge's energies and levels are those of the open vacancy with the passivant beside it. In HSE06's charge −1 the passivant has left the vacancy's neighbours, and bonds only to O116. That charge's energies and levels are those of the open vacancy with the passivant beside it. With the passivant: In HSE06's charge +3 the stack has rebonded well beyond the defect, and an atom over 5 Å away has moved by over 1 Å. Its energy and levels include that rearrangement.", "HSE06": 0.99, "HISS": 1.19, "TASK": 1.08, "r²SCAN": 0.79}, {"member": "N", "note": "In HSE06 these two charges are never the lowest together. With the passivant: In HSE06 these atoms have left their sites in the clean stack, by up to 1.6 Å: in charge +1, N263; in charge 0 and −1, O116. The energies and levels of such a charge include that rearrangement. ", "HISS": 0.39, "TASK": 0.04}]}, {"quantity": "the level +1/−1 with the passivant, in eV over the valence edge of In₀.₅Ga₀.₅As", "methods_and_checks": ["Plane-wave PAW DFT, with waves that fade out about a cutoff of 510 eV and end at 561, the one k-point (¼, ¼, ¼) and 0.01 eV of Gaussian smearing. The meta-GGA r²SCAN and the screened hybrid HSE06 each relaxed all the atoms, at a fixed lattice. The learned potential PET-MAD proposed the forms. Each defect is in its lowest held charge, and a group such as OH is whole unless a note says otherwise. A layer's band edges are calculated apart, in the same functional on a k-mesh, and lined up by the potential at its inner atoms. They are the bulk material's, and lack a thin layer's confinement, though a monolayer's are those of the lone sheet. A crystal's have r²SCAN's shift from spin–orbit coupling, which nothing else has, and a glass's lie in the tails of its bands. Against 10 measured activation energies of H₂'s reaction with dangling bonds and of the H's loss, with zero-point terms, HSE06 was 0.35 eV off on average (16% of their size). That missed our marks, but beat predicting no change between like cases. The others' mean misses were: HISS 0.36 eV (17%), r²SCAN 0.39 eV (18%). At the Si and Ge of a channel, its barriers counted from H₂ in the gas were on average 0.33 eV too low (21%), and its energies to free an H atom 0.48 eV too high (18%). Some of the measured barriers count from H₂ dissolved in the oxide, which could move that first error by 0.1 eV (6%) either way. Those are all in Si, SiGe, SiC or SiO₂, and no other material's, passivant's or step's energy was checked. r²SCAN's anharmonic X–H stretches were on average 2.6% from 12 measured ones, some of them on free surfaces. That failed our check, as it did no better between like cases than predicting no change. Against 10 measured levels of dangling bonds at Si and SiC under SiO₂, HSE06 was 0.58 eV off on average (28% of the gap). That failed our check, as it did no better between like cases than predicting no change. On Si its +1/0 levels were on average 0.31 eV too low (28%), and its 0/−1 levels 0.13 eV too high (12%). On SiC those of a C adatom over a second-layer C, which may not be the measured centre, were 2.01 eV too high (62%). Against 46 measured levels of main-group defects in bulk crystals, placed in the middle of such stacks' channels, HSE06 gave a value for 43, and was 0.13 eV off on average (7% of the gap). That missed our marks, but beat predicting no change between like cases. Against 24 measured levels of transition metals placed likewise, HSE06 was 0.18 eV off on average (13% of the gap). That passed our check. Against 9 measured levels in insulators, which are less surely assigned, HSE06 gave a value for 7, and was 0.54 eV off on average (8% of the insulator's calculated gap), mostly too low. That missed our marks, but beat predicting no change between like cases. Against 36 measured valence offsets at insulators, HSE06 was 0.73 eV off on average (36% of their size), mostly too low. That missed our marks, but beat predicting no change between like cases. HSE06's isotropic hyperfine couplings were a median of 22% from 9 measured ones. That missed our marks, but beat predicting no change between like cases. For Al₂O₃ on cation-terminated In₀.₅Ga₀.₅As(001), the HSE06 barrier for holes from In₀.₅Ga₀.₅As into amorphous Al₂O₃, as a mean over its interfaces, is 0.50 eV (19%) under one laboratory's measurement. For Al₂O₃ on cation-terminated In₀.₅Ga₀.₅As(001), the HSE06 barrier for electrons from the valence edge of In₀.₅Ga₀.₅As into amorphous Al₂O₃, as a mean over its interfaces, is 0.08 eV (2%) under the median of 2 laboratories' measurements. On Al₂O₃ on cation-terminated In₀.₅Ga₀.₅As(001): The disorder of so small a cell leaves a built-in field of about 0.5 V/nm in the film, in HSE06, which shifts its levels with depth."], "members": [{"member": "Cl", "note": "With the passivant: In HSE06 these atoms have left their sites in the clean stack, by up to 3.0 Å: in charge +1, O116; in charge 0 and −1, Cl263. The energies and levels of such a charge include that rearrangement.", "HSE06": 0.65, "TASK": 0.27, "r²SCAN": 0.33}, {"member": "F", "note": "With the passivant: In HSE06 these atoms have left their sites in the clean stack, by up to 1.7 Å: in charge +1 and 0, O116; in charge −1, F263. The energies and levels of such a charge include that rearrangement. With the passivant: In charge +1 the atoms ended in different forms in HSE06 and r²SCAN, so part of their difference is one of structure. ", "HSE06": 1.03, "HISS": 1.24, "TASK": 0.93, "r²SCAN": 0.82}, {"member": "H", "note": "In HSE06's charge +3 the passivant has left the vacancy's neighbours, and bonds only to O235. That charge's energies and levels are those of the open vacancy with the passivant beside it. In HSE06's charge +1 the passivant has left the vacancy's neighbours, and bonds only to O235. That charge's energies and levels are those of the open vacancy with the passivant beside it. In HSE06's charge 0 the passivant has left the vacancy's neighbours, and bonds only to O116. That charge's energies and levels are those of the open vacancy with the passivant beside it. In HSE06's charge −1 the passivant has left the vacancy's neighbours, and bonds only to O116. That charge's energies and levels are those of the open vacancy with the passivant beside it. With the passivant: In HSE06's charge +3 the stack has rebonded well beyond the defect, and an atom over 5 Å away has moved by over 1 Å. Its energy and levels include that rearrangement.", "HSE06": 1.09, "HISS": 1.27, "TASK": 1.14, "r²SCAN": 0.9}, {"member": "N", "note": "With the passivant: In HSE06 these atoms have left their sites in the clean stack, by up to 1.6 Å: in charge +1, N263; in charge 0 and −1, O116. The energies and levels of such a charge include that rearrangement. ", "HSE06": 0.43, "HISS": 0.51, "TASK": 0.38, "r²SCAN": 0.2}]}]}